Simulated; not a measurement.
{"formula": "Ni2FeGeO6", "space_group": "P1", "property": "surface energy and band edges", "of": {"face": "(1 1 1)", "terminations": ["O, with O at 0.12 Å and 2 Ni at 0.45 Å beneath it as cut", "O, with O at 0.13 Å and Fe at 0.37 Å beneath it as cut"]}, "method": {"name": "r²SCAN+U (U = 2.4 eV on Ni and 2.5 eV on Fe) on a slab", "program": "dft"}, "notes": ["The cut breaks 7.5 Ni–O (1.91 to 2.03 Å), 3.7 Fe–O (1.92 Å) and 3.7 Ge–O (1.87 Å) bonds per nm², for the two new faces together.", "The slab's two sides differ, so its energy and stress are their means, and any pair of numbers is in the order of the terminations.", "With a U, the d or f electrons at a face may have several states, and no other was sought.", "The slab is bare and stoichiometric. A learned potential (PET-OMat) chose its cut.", "The remaining notes are on the crystal's structure and ground state.", "In our tests on oxides, the gap in r²SCAN with a U missed measured ones by 0.5 eV on average, and was about as often too wide as too narrow.", "r²SCAN+U can choose the wrong magnetic order, or give one to a crystal that really has none."], "caution": "Some of these results are doubtful; see the notes after them.", "structure": {"cell": {"a": 4.903, "b": 4.94, "c": 5.297, "alpha": 62.76, "beta": 89.77, "gamma": 61.31}, "sites": [["Ni", "1a", 0, 0, 0], ["Ni", "1a", 0.4908, 0.0209, 0.4693], ["Fe", "1a", 0.2074, 0.5914, 0.6063], ["Ge", "1a", 0.6923, 0.6103, 0.0765], ["O", "1a", 0.0664, 0.1421, 0.2629], ["O", "1a", 0.2937, 0.1032, 0.7978], ["O", "1a", 0.4214, 0.5109, 0.2845], ["O", "1a", 0.5954, 0.512, 0.7916], ["O", "1a", 0.798, 0.797, 0.2692], ["O", "1a", 0.9008, 0.8094, 0.7978]], "relaxed_in": "r²SCAN+U (U = 2.4 eV on Ni and 2.5 eV on Fe)", "starting_structure": "a calculated one from the Alexandria database", "slab": {"atoms": 100, "thickness_A": 18.0, "surface_cell": {"a": 7.2, "b": 7.45, "gamma": 86.5}}}, "values": {"mean_surface_energy_J_per_m2": null, "ionisation_energy_eV": null, "electron_affinity_eV": null}, "ground_state": {"method": "r²SCAN+U", "program": "dft", "energy_above_hull_meV_per_atom": 69, "magnetic_order": "antiferromagnetic"}, "notes_on_the_results": {"notes": ["As cut, the slab has an electric field inside, from a polar cut or from charge that passes between its sides, and it wasn't relaxed. Another termination of this face needn't have one. Such a field tilts a slab's levels, and makes its energy depend on its thickness. So its figures are unreliable, and none is given as a value."], "on_the_method": {"known_error": "None applies, since it gives no value."}}, "run_times": {"this_property": ["The learned potential PET-OMat, first guess at the structure, which DFT may not use (20 atoms): 13 s on 4 vCPUs (AMD EPYC).", "The learned potential PET-OMat, screening and relaxations of candidate slabs, 6 runs: from 46 s (at most 96 atoms, 1 face) to 3.4 min (at most 196 atoms, 5 faces) on 16 vCPUs, summing to 12 min.", "r²SCAN+U single point, 32 runs (spin-polarised): from 29 s (20 atoms, 180 k-points) to 45 min (100 atoms, 77 k-points, cell with vacuum) on 16 vCPUs, summing to 6.9 h.", "r²SCAN+U single point (100 atoms, 77 k-points, spin-polarised, cell with vacuum): 27 min on 32 vCPUs (Intel Xeon).", "r²SCAN+U relaxation in a fixed cell, 12 runs (spin-polarised): from 2.2 min (20 atoms, 162 k-points, 6 steps) to 42 min (100 atoms, 35 k-points, cell with vacuum, 11 steps) on 16 vCPUs, summing to 2.3 h.", "r²SCAN+U single point with band energies, 4 runs (spin-polarised): from 15 s (20 atoms, 96 k-points, bands at 1 k-point) to 30 min (100 atoms, 77 k-points, bands at 29 k-points, cell with vacuum) on 16 vCPUs, summing to 57 min.", "HSE06 single point with band energies (20 atoms, 40 k-points, bands at 3 k-points, spin-polarised): 57 s on 16 vCPUs (AMD EPYC).", "HSE06 single point, unfinished, 2 runs (60 atoms, 12 k-points, spin-polarised, cell with vacuum): 15 to 20 h each on 16 vCPUs (Intel Xeon).", "HSE06 single point, unfinished (60 atoms, 15 k-points, spin-polarised, cell with vacuum): 15 h on 32 vCPUs (Intel Xeon).", "Together these used 1221 vCPU-hours.", "These runs were for 7 cuts of its faces together."]}}